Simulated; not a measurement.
{"formula": "Pt2ZnIn", "space_group": "P4/mmm", "property": "electric field gradients and quadrupole couplings", "method": {"name": "r²SCAN", "program": "dft", "known_error": "These runs use's own PAW data, which differ from the ground state's."}, "notes": ["The gradients are for atoms at rest. Vzz is the tensor's principal value of largest size. A coupling is the size of eQVzz/h, for the isotope's tabulated quadrupole moment Q (Stone, IAEA, INDC(NDS)-0833, 2021).", "Spin–orbit coupling is left out, which can move the gradients at and beside Pt and In. In our tests it moved some heavy elements' by next to nothing, and Bi's in Bi₂Se₃ by over half.", "We haven't compared a gradient at Pt with measurement, so the known error doesn't cover it."], "caution": "Some of these results are doubtful; see the notes after them.", "values": {"sites": {"Pt": {"Vzz_1e21_V_per_m2": 8.08, "asymmetry": 0.0, "Vzz_axis": "along c"}, "Zn": {"Vzz_1e21_V_per_m2": -0.89, "asymmetry": 0.0, "isotope": "67Zn", "quadrupole_coupling_size_MHz": 2.62, "highest_NQR_line_MHz": 0.787}, "In": {"Vzz_1e21_V_per_m2": -5.87, "asymmetry": 0.0, "isotope": "115In", "quadrupole_coupling_size_MHz": 110, "highest_NQR_line_MHz": 18.3}}}, "structure": {"cell": {"a": 2.963, "c": 7.206}, "sites": [["Pt", "2g", 0, 0, 0.2288], ["Zn", "1c", 0.5, 0.5, 0], ["In", "1d", 0.5, 0.5, 0.5]], "relaxed_in": "r²SCAN", "starting_structure": "a guess, made by putting other elements into a known structure and scaling its cell"}, "ground_state": {"method": "r²SCAN", "program": "dft", "energy_above_hull_meV_per_atom": 107, "magnetic_order": "none"}, "notes_on_the_results": {"notes": ["By Löwdin's projections in the DFT code, Pt's d orbitals hold 9.22 electrons, and dxy + dx²−y² − (dxz + dyz)/2 − dz² is −0.04, with z along the axis of Vzz. These counts move charge from anions to cations, so they compare only between sites with like neighbours, and to about 0.03 electron. A positive imbalance makes Vzz more positive, but uneven p orbitals, which aren't counted, often outweigh it.", "The gradient at Pt is what is left of large parts that cancel.", "At Zn and In, a coarser mesh of k-points may change the gradient by up to a quarter, or by 0.04 × 10²¹ V/m² where it is small."]}, "run_times": {"this_property": ["r²SCAN single point with electric field gradients (4 atoms, 15,884 k-points): 88 s on 4 vCPUs (Intel Xeon).", "r²SCAN single point with electric field gradients on a coarser k-mesh as a check (4 atoms, 6,174 k-points): 37 s on 4 vCPUs (Intel Xeon).", "r²SCAN single point (4 atoms, 3,388 k-points): 18 s on 4 vCPUs (AMD EPYC).", "Together these used 9.5 vCPU-minutes."]}}